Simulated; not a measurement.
{"formula": "Mn5SiB2", "space_group": "I4/mcm", "property": "vacancy", "of": {"defect": "Mn vacancy", "charge": 0}, "method": {"name": "r²SCAN supercell, relaxed in a fixed cell", "program": "dft", "known_error": "In 25 pure metals the vacancy's energy was 0.3 eV from the measured one on average and up to 1.1 eV off; no alloy or metallic compound was checked, and of magnetic compounds only two oxides, whose O vacancies were 0.3 and 0.9 eV too high."}, "notes": ["An element's sites are numbered in the order in which the structure lists them.", "The remaining notes are on the crystal's structure and ground state.", "r²SCAN can give a metal moments that are too large, or that the real one lacks, and can choose the wrong order."], "structure": {"cell": {"a": 5.585, "c": 10.398}, "sites": [["Mn", "4c", 0, 0, 0], ["Mn", "16l", 0.1698, 0.6698, 0.1363], ["Si", "4a", 0, 0, 0.25], ["B", "8h", 0.3816, 0.8816, 0]], "relaxed_in": "r²SCAN", "starting_structure": "a calculated one from the Materials Project"}, "values": {"formation_energy_with_its_atom_put_in_its_element_eV": null, "element_as": null, "change_of_net_moment_muB": null}, "ground_state": {"method": "r²SCAN", "program": "dft", "energy_above_hull_meV_per_atom": 28, "magnetic_order": "ferromagnetic"}, "notes_on_the_results": {"notes": ["Its energy isn't settled. It changes the moments of atoms over 5.2 Å away by up to 0.9 μB, so the supercell has left the crystal's magnetic state. In a supercell of 80 atoms that repeats every 10.2 Å, the calculation gave 1.37 eV for the vacancy on Mn1, against antiferromagnetic δ-Mn (space group Im-3m, lower in r²SCAN than its usual form). The cell's net moment changed by +2.41 μB. A lone vacancy's energy in this crystal may be very different, so nothing here counts as a value. A learned potential (PET-OMat) gave DFT its first guess."]}, "run_times": {"this_property": ["The learned potential PET-OMat, relaxations of a supercell with a vacancy (79 atoms, 2 defect positions): 38 s on 16 vCPUs (AMD EPYC).", "r²SCAN relaxation in a fixed cell, 3 runs (3×3×3 k-mesh, spin-polarised): from 86 s (80 atoms, 4 steps) to 7.4 min (79 atoms, 5 steps) on 16 vCPUs (AMD EPYC), summing to 10 min.", "r²SCAN single point, 4 runs (spin-polarised): from 50 s to 4.3 min (both of those: 79 atoms, 3×3×3 k-mesh) on 16 vCPUs (AMD EPYC), summing to 11 min.", "r²SCAN single point (16 atoms, 135 k-points, spin-polarised): 23 s on 4 vCPUs (AMD EPYC).", "Together these used 6.0 vCPU-hours.", "Its runs, timed or not, include those on the perfect crystal, but not any shared ones behind its element's energy."]}}